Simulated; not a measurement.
{"formula": "C14H12ClIN2O3", "space_group": "P-1", "property": "Bader charges", "method": {"name": "r²SCAN+rVV10, with Bader's analysis of the density", "program": "our DFT code", "known_error": "In our tests on over 100 crystals, our DFT code's and VASP's mean charges of an element differed by 0.01 e in the median, and by about 0.3 e at most, in perchlorates, where our DFT code's match a calculation with all the electrons."}, "notes": ["Sites are numbered by element in the order of the structure's list, and are given only where an element's atoms differ by 0.05 e or more.", "A Bader charge is not an oxidation state: in a salt it's usually smaller, and in an alloy it also counts how the atoms share the space.", "Our own script averages the atoms' charges, and gives any maximum of the density on a bond between two like atoms of a non-metal or metalloid to those atoms.", "The values leave out spin–orbit coupling.", "The remaining notes are on the crystal's structure and ground state.", "In a crystal of molecules, the gap in r²SCAN+rVV10 was typically 35 to 45% narrower than by G₀W₀ in our tests."], "structure": {"cell": {"a": 4.385, "b": 11.393, "c": 14.548, "alpha": 79.05, "beta": 91.75, "gamma": 88.45}, "sites": [["C", "2i", 0.0197, 0.3218, 0.4688], ["C", "2i", 0.0174, 0.1228, 0.5651], ["C", "2i", 0.0268, 0.5115, 0.1584], ["C", "2i", 0.099, 0.7256, 0.8219], ["C", "2i", 0.1137, 0.2019, 0.4875], ["C", "2i", 0.1057, 0.3231, 0.1113], ["C", "2i", 0.1643, 0.839, 0.0952], ["C", "2i", 0.1718, 0.4428, 0.1014], ["C", "2i", 0.1829, 0.8355, 0.3756], ["C", "2i", 0.1764, 0.6375, 0.4704], ["C", "2i", 0.2261, 0.6533, 0.7659], ["C", "2i", 0.2358, 0.7092, 0.0955], ["C", "2i", 0.2796, 0.7155, 0.3925], ["C", "2i", 0.4886, 0.6714, 0.3275], ["H", "2i", 0.0051, 0.128, 0.9613], ["H", "2i", 0.1018, 0.3286, 0.8098], ["H", "2i", 0.1002, 0.3818, 0.4081], ["H", "2i", 0.0704, 0.8526, 0.161], ["H", "2i", 0.0969, 0.0302, 0.5784], ["H", "2i", 0.216, 0.2704, 0.0664], ["H", "2i", 0.2646, 0.8962, 0.3154], ["H", "2i", 0.2531, 0.5447, 0.4843], ["H", "2i", 0.3289, 0.4831, 0.0501], ["H", "2i", 0.37, 0.8898, 0.0813], ["H", "2i", 0.384, 0.687, 0.7119], ["H", "2i", 0.3381, 0.4733, 0.7056], ["O", "2i", 0.389, 0.2622, 0.7364], ["O", "2i", 0.4325, 0.6753, 0.0478], ["O", "2i", 0.473, 0.4461, 0.6557], ["N", "2i", 0.0537, 0.6332, 0.1526], ["N", "2i", 0.163, 0.5379, 0.7756], ["I", "2i", 0.2286, 0.9034, 0.8067], ["Cl", "2i", 0.3517, 0.1494, 0.41]], "relaxed_in": "r²SCAN+rVV10", "starting_structure": "a measured one from the Crystallography Open Database"}, "values": {"mean_charges_e": {"C": 0.33, "H": 0.16, "O": -1.24, "N": -1.34, "I": 0.13, "Cl": -0.26}, "charges_of_unlike_sites_e": {"C1": 0.01, "C2": 0.03, "C3": 1.01, "C4": -0.24, "C5": 0.03, "C6": 0.01, "C7": -0.03, "C8": 0.02, "C9": -0.01, "C10": -0.02, "C11": 0.58, "C12": 1.52, "C13": -0.01, "C14": 1.66, "H1": 0.05, "H2": 0.5, "H3": 0.09, "H4": 0.05, "H5": 0.09, "H6": 0.12, "H7": 0.08, "H8": 0.09, "H9": 0.13, "H10": 0.05, "H11": 0.1, "H12": 0.63}, "mean_basin_volumes_Å3": {"C": 9.4, "H": 5.6, "O": 17.2, "N": 13.6, "I": 46.8, "Cl": 29.0}}, "ground_state": {"method": "r²SCAN+rVV10", "program": "our DFT code", "energy_above_hull_meV_per_atom": 250, "magnetic_order": "none"}, "notes_on_the_results": {"notes": ["The remaining notes are on the crystal's structure and ground state.", "Its volume ends 6% smaller than in the measured structure from which it began. The calculation leaves out thermal and zero-point expansion."]}, "run_times": {"this_property": ["Our DFT code, r²SCAN+rVV10 single point with Bader charges (66 atoms, 72 k-points): 43 s on 16 vCPUs (AMD EPYC)."]}}